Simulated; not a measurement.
{"formula": "KNa2YBr6", "space_group": "R3", "property": "orbital make-up of the electronic states", "method": {"name": "r²SCAN+rVV10, with Löwdin's projections of the states", "program": "our DFT code", "known_error": "In our tests on 61 crystals, our DFT code and VASP agreed within 0.05 eV on a centre and 1 point on a share nine times in ten, but another choice of orbitals often changes a share by 10 to 60% of itself, and typically moves a centre by 0.1 eV, or by 0.3 for an early metal's d and 0.7 for a metal's p."}, "notes": ["Our DFT code projects the states on free atoms' orbitals, made orthogonal by Löwdin's method, and our own script averages over energy, so counts and shares are approximate.", "A shell's centre is the mean energy of the middle 80% of its filled states, over all its element's atoms, and its marks are the means around their 10% and 90% points. Its count includes its share of the bonds, so a formally empty shell has one too.", "Energies are from the valence-band top, and states are counted down to −17 eV. A shell may have gaps between its marks, so its centre is a mean and needn't be a level. Weight in a distant band can pull a mark far out, and the centre too.", "The shares of the highest filled and the lowest empty state are means over any states that are degenerate with them. Those within 0.3 eV can differ, since a flatter band nearby can outweigh that state.", "The rest of the states lies in shells that aren't named, such as most elements' outer s, or in no orbital, as between the atoms. Most metals' empty p shells aren't projected on, so their neighbours' counts and shares take in part of that weight.", "The d shell of Y is wide enough to take in part of the neighbours' states, so its weight in the filled states can be too high.", "These states are calculated without spin–orbit coupling, which would split Br 4p.", "The remaining notes are on the crystal's structure and ground state.", "The gap of a halide in r²SCAN+rVV10 is typically 25 to 35% too narrow, by our tests."], "structure": {"cell": {"a": 7.418, "c": 20.238}, "sites": [["K", "3a", 0, 0, 0], ["Na", "3a", 0, 0, 0.1945], ["Na", "3a", 0, 0, 0.7082], ["Y", "3a", 0, 0, 0.5163], ["Br", "9b", 0.0179, 0.3403, 0.1101], ["Br", "9b", 0.0653, 0.7111, 0.2709]], "relaxed_in": "r²SCAN+rVV10", "starting_structure": "a calculated one from the Alexandria database"}, "values": {"filled_shells": {"K 3p": {"electrons_per_atom": 6.0, "centre_eV": -11.52, "lower_mark_eV": -11.6, "upper_mark_eV": -11.5}, "Y 4d": {"electrons_per_atom": 1.6, "centre_eV": null, "lower_mark_eV": null, "upper_mark_eV": -0.9}, "Br 4p": {"electrons_per_atom": 5.6, "centre_eV": -0.92, "lower_mark_eV": -1.9, "upper_mark_eV": -0.1}}, "shares_within_0.3_eV_of_the_valence_band_top_percent": {"Br 4p": 99, "the rest": 1}, "shares_within_0.3_eV_of_the_conduction_band_bottom_percent": {"Y 4d": 83, "Br 4p": 9, "the rest": 8}, "shares_of_the_highest_filled_state_percent": {"Br 4p": 99, "the rest": 1}, "shares_of_the_lowest_empty_state_percent": {"Y 4d": 81, "Br 4p": 7, "the rest": 11}}, "ground_state": {"method": "r²SCAN+rVV10", "program": "our DFT code", "energy_above_hull_meV_per_atom": 26, "magnetic_order": "none"}, "notes_on_the_results": {"notes": ["Part of Y 4d lies far down, among the s bands, which pull its lower mark down to −12.4 eV, and can pull its centre too, which comes out at −2.49 eV, so neither is given as a value.", "The highest energy at which K 3p holds most of the states is −11.47 eV, and the next band begins 9.15 eV above that."]}, "run_times": {"this_property": ["Our DFT code, r²SCAN+rVV10 single point with density of states (10 atoms, 4×4×4 k-mesh, 9×9×9 k-mesh for the density of states): 33 s on 16 vCPUs (Intel Xeon)."]}}